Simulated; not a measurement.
{"formula": "SrV4O10", "space_group": "Cm", "property": "phonon spectrum", "method": {"name": "harmonic phonons by finite displacements in r²SCAN+U", "program": "Our DFT code for the forces and phonopy 4.13 for the interpolation, with our own scripts for the force constants and sums", "known_error": "In our tests of r²SCAN, 11 of 136 crystals with a measured structure had an imaginary mode, and in 7 crystals whose lowest mode was at 20i to 73i cm⁻¹, VASP's lay within 9 cm⁻¹ of it."}, "notes": ["The force constants are from frozen waves at 6 distinct wavevectors, on a superlattice that is at least 7 Å across.", "The LO–TO splitting is from Born charges and ε∞ found by perturbation theory in our DFT code with PBEsol+U, on the crystal as relaxed in PBEsol+U, with a U of 2.4 eV on V, so the longitudinal modes and the highest frequency are less sure than the rest.", "The optical frequencies at Γ are without the shift of the longitudinal modes.", "The zone's boundary is listed only where a wave doubles the cell.", "The dispersion's lines are in the reciprocal axes of the conventional cell, and run from Γ up to the wave that doubles the primitive cell. A point with * is interpolated, which is least sure for the lowest branches, and can make a real mode imaginary. At ζ = 0 the longitudinal modes have their shift for that direction. On a superlattice under 10 Å across, a low mode with * can be off by half or more, as one was in our test of HfVGe. A mode with * that lies below the lowest calculated one may be the interpolation's own error.", "A negative frequency is an imaginary one.", "Wavevectors q are in the reciprocal axes of the conventional cell.", "The remaining notes are on the crystal's structure and ground state.", "r²SCAN+U can choose the wrong magnetic order, or give one to a crystal that really has none.", "A U can give moments to a compound with one d electron that really has none, as it does the metal SrVO₃, and VO₂, whose ions really pair."], "caution": "Some of these results are doubtful; see the notes after them.", "values": {"has_imaginary_modes": true, "most_imaginary_frequency_cm-1": -395, "most_imaginary_at": "q = (1/2, 1/2, 1/2)", "highest_frequency_cm-1": 1040, "optical_frequencies_at_gamma_cm-1": [77, 117, 121, 122, 135, 149, 157, 183, 192, 197, 215, 236, 249, 250, 265, 270, 278, 283, 308, 313, 353, 364, 365, 380, 421, 444, 457, 465, 470, 486, 486, 502, 508, 522, 538, 643, 654, 670, 862, 878, 940, 1024], "highest_longitudinal_frequency_at_gamma_cm-1": 1037, "frequencies_at_zone_boundary_cm-1": {"q = (1/2, 1/2, 1/2)": [-395, 62, 75, 129, 133, 152, 166, 166, 170, 182, 192, 201, 215, 218, 240, 253, 272, 273, 284, 318, 335, 355, 363, 368, 380, 391, 395, 403, 412, 419, 427, 467, 481, 510, 511, 531, 608, 653, 680, 713, 733, 866, 882, 913, 972], "q = (1/2, 1/2, 0)": [-395, 65, 74, 120, 140, 144, 160, 167, 174, 186, 198, 199, 218, 220, 244, 251, 268, 272, 288, 315, 333, 354, 362, 366, 381, 389, 397, 403, 412, 420, 428, 467, 481, 508, 512, 533, 608, 653, 680, 714, 736, 856, 882, 916, 973], "q = (0, 0, 1/2)": [41, 56, 71, 81, 85, 106, 121, 135, 160, 173, 186, 190, 194, 224, 239, 251, 253, 265, 270, 278, 284, 307, 312, 353, 365, 368, 383, 420, 443, 461, 471, 476, 486, 487, 502, 508, 524, 539, 643, 660, 670, 877, 896, 1004, 1040], "q = (1, 0, 1/2)": [58, 80, 86, 108, 111, 124, 128, 140, 166, 187, 190, 190, 199, 209, 224, 247, 269, 284, 285, 300, 310, 315, 327, 336, 347, 356, 362, 363, 393, 412, 459, 479, 490, 505, 505, 523, 583, 592, 643, 651, 672, 873, 901, 944, 995], "q = (1, 0, 0)": [65, 81, 82, 106, 119, 125, 131, 131, 161, 185, 188, 192, 197, 212, 228, 246, 269, 282, 285, 305, 310, 314, 329, 337, 346, 358, 363, 363, 393, 413, 458, 479, 490, 505, 505, 523, 582, 597, 643, 659, 672, 858, 891, 951, 995]}, "dispersion_cm-1": {"(ζ, 0, 0)": {"ζ = 0": [0, 0, 0, 92, 117, 121, 122, 135, 150, 158, 183, 192, 197, 215, 240, 249, 255, 265, 272, 278, 296, 309, 313, 353, 365, 378, 380, 422, 446, 460, 466, 475, 486, 499, 508, 522, 538, 576, 643, 654, 670, 863, 879, 941, 1024], "ζ = 1/4*": [-17, 22, 46, 92, 114, 120, 122, 136, 153, 160, 182, 191, 194, 211, 241, 247, 260, 265, 277, 279, 301, 313, 314, 352, 365, 374, 376, 416, 420, 448, 464, 485, 491, 507, 511, 523, 538, 583, 644, 654, 670, 860, 884, 942, 1017], "ζ = 1/2*": [26, 48, 71, 98, 110, 115, 123, 146, 162, 165, 182, 184, 191, 206, 241, 246, 267, 270, 281, 287, 304, 315, 325, 346, 360, 364, 367, 392, 403, 438, 459, 483, 493, 507, 510, 525, 559, 591, 644, 655, 671, 858, 890, 944, 1005], "ζ = 1": [65, 81, 82, 106, 119, 125, 131, 131, 161, 185, 188, 192, 197, 212, 228, 246, 269, 282, 285, 305, 310, 314, 329, 337, 346, 358, 363, 363, 393, 413, 458, 479, 490, 505, 505, 523, 582, 597, 643, 659, 672, 858, 891, 951, 995]}, "(0, ζ, 0)": {"ζ = 0": [0, 0, 0, 77, 117, 121, 122, 135, 149, 157, 186, 197, 200, 215, 236, 249, 250, 267, 270, 282, 283, 308, 320, 356, 364, 379, 380, 421, 444, 457, 465, 470, 486, 502, 508, 522, 538, 643, 654, 669, 727, 862, 878, 940, 1024], "ζ = 1/2*": [-397, 64, 75, 118, 138, 149, 161, 169, 177, 188, 191, 203, 216, 227, 238, 245, 268, 275, 280, 305, 330, 359, 373, 378, 386, 395, 398, 403, 409, 422, 430, 464, 469, 492, 514, 544, 612, 654, 682, 711, 737, 856, 881, 917, 973], "ζ = 1": [65, 81, 82, 106, 119, 125, 131, 131, 161, 185, 188, 192, 197, 212, 228, 246, 269, 282, 285, 305, 310, 314, 329, 337, 346, 358, 363, 363, 393, 413, 458, 479, 490, 505, 505, 523, 582, 597, 643, 659, 672, 858, 891, 951, 995]}, "(0, 0, ζ)": {"ζ = 0": [0, 0, 0, 78, 117, 122, 122, 149, 155, 168, 183, 192, 198, 228, 237, 249, 254, 265, 270, 278, 283, 308, 313, 353, 364, 365, 380, 422, 444, 461, 469, 475, 486, 486, 502, 508, 523, 539, 643, 660, 670, 874, 898, 1001, 1037], "ζ = 1/4*": [27, 34, 49, 76, 99, 119, 132, 135, 156, 171, 184, 191, 197, 226, 238, 250, 254, 265, 270, 278, 284, 308, 313, 353, 365, 366, 381, 421, 444, 461, 470, 476, 486, 486, 502, 508, 524, 539, 643, 660, 670, 875, 897, 1002, 1038], "ζ = 1/2": [41, 56, 71, 81, 85, 106, 121, 135, 160, 173, 186, 190, 194, 224, 239, 251, 253, 265, 270, 278, 284, 307, 312, 353, 365, 368, 383, 420, 443, 461, 471, 476, 486, 487, 502, 508, 524, 539, 643, 660, 670, 877, 896, 1004, 1040]}}, "density_of_states": {"bin_width_cm-1": 100, "percent_of_modes": [6, 18, 17, 18, 13, 7, 7, 2, 4, 4, 0], "percent_imaginary": 1.8}, "mean_frequency_cm-1": null, "zero_point_energy_meV_per_atom": null, "vibrational_entropy_J_per_K_mol_atoms": null, "isochoric_heat_capacity_J_per_K_mol_atoms": null}, "structure": {"cell": {"a": 11.649, "b": 3.704, "c": 8.92, "beta": 91.67}, "sites": [["Sr", "2a", 0, 0, 0], ["V", "2a", 0.1714, 0, 0.3622], ["V", "2a", 0.3431, 0, 0.6866], ["V", "2a", 0.469, 0, 0.3654], ["V", "2a", 0.6398, 0, 0.6846], ["O", "2a", 0.0046, 0, 0.393], ["O", "2a", 0.1725, 0, 0.6438], ["O", "2a", 0.174, 0, 0.182], ["O", "2a", 0.3207, 0, 0.4213], ["O", "2a", 0.3701, 0, 0.8678], ["O", "2a", 0.46, 0, 0.1795], ["O", "2a", 0.4824, 0, 0.6198], ["O", "2a", 0.6148, 0, 0.8653], ["O", "2a", 0.6404, 0, 0.4143], ["O", "2a", 0.8072, 0, 0.6662]], "relaxed_in": "r²SCAN+U (U = 1 eV on V)", "starting_structure": "a calculated one from the Materials Project"}, "ground_state": {"method": "r²SCAN+U", "program": "our DFT code", "energy_above_hull_meV_per_atom": 19, "magnetic_order": "ferromagnetic", "kind_of_order_is_decided_in_this_method": false}, "notes_on_the_results": {"notes": ["There are imaginary modes at 2 of the 6 wavevectors that were calculated. The lowest calculated mode is 395i cm⁻¹ at q = (1/2, 1/2, 1/2). It has 78% of its kinetic energy on O and 22% on V. O moves furthest. So the crystal, as calculated, would distort at 0 K.", "The sums over the modes don't count as values, since they need every mode to be real. With every imaginary mode, which is 1.8% of all, taken as a real one of the same size, the sums over the zone give a mean frequency of 386 cm⁻¹, a zero-point energy of 71.9 meV per atom, and at 298 K an entropy of 18.4 and a heat capacity of 18.5 J/(K·mol of atoms). The lowest gap in the spectrum runs from 737 to 856 cm⁻¹.", "The forces are those of its calculated ferromagnetic order at 0 K.", "The remaining notes are on the crystal's structure and ground state.", "The crystal lies 19 meV per atom above another structure of this formula, one from the Materials Project in space group P-1.", "The magnetic order is undecided, since the lowest states are too close to rank with confidence."]}, "run_times": {"this_property": ["Our DFT code, r²SCAN+U single point, 245 runs (spin-polarised): from 27 s (15 atoms, 320 k-points) to 3.0 min (30 atoms, 160 k-points) on 16 vCPUs, summing to 7.2 h.", "Our DFT code, PBEsol+U single point, 4 runs (15 atoms, spin-polarised): from 9 s (30 k-points, light settings) to 17 s (48 k-points) on 4 vCPUs (AMD EPYC), summing to 51 s.", "Our DFT code, PBEsol+U single point, 2 runs (15 atoms, 240 k-points, spin-polarised): 20 to 21 s each on 16 vCPUs (AMD EPYC).", "Our DFT code, PBEsol+U search for the lowest filling of the orbitals, 2 runs (15 atoms, 12 k-points, spin-polarised, light settings): 8 to 18 s each on 4 vCPUs (AMD EPYC).", "Our DFT code, PBEsol+U relaxation (15 atoms, 96 k-points, spin-polarised, 7 steps): 15 s on 16 vCPUs (AMD EPYC).", "Our DFT code, PBEsol+U single point with band energies, 3 runs (15 atoms, 240 k-points, spin-polarised): from 17 s (bands at 11 k-points) to 35 s (bands at 195 k-points) on 16 vCPUs (AMD EPYC), summing to 72 s.", "Our DFT code, PBEsol+U DFPT permittivity and Born charges with their ground state (15 atoms, 240 k-points, further k-points of its own for the field's response, spin-polarised): 74 s on 16 vCPUs (AMD EPYC).", "phonopy, phonon spectrum and thermal properties from given force constants (15 atoms): 10 s on 4 vCPUs (AMD EPYC).", "phonopy, phonon density of states from given force constants (15 atoms): 6 s on 4 vCPUs (AMD EPYC).", "phonopy, phonon dispersion from given force constants (15 atoms): 2 s on 4 vCPUs (AMD EPYC).", "Together these used 115 vCPU-hours."]}}